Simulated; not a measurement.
{"formula": "Rb3EuV2O8", "space_group": "P-3m1", "property": "refractive index and optical absorption", "method": {"name": "r²SCAN by independent particles, moved to HSE06's gap, without excitons, local fields, phonons or spin–orbit coupling", "program": "dft", "known_error": "We have no test on magnets, and in our tests on 54 other crystals with direct gaps over 1.2 eV, it missed the refractive index measured below the gap by 3% on average."}, "notes": ["Spin–orbit coupling, which is left out, splits a partly filled f shell, and may change the gap and this spectrum markedly.", "The onsets share the error of HSE06's gap. We have no test on trivalent europium, whose empty 4f level may set the gap, and in our tests on three chalcogenides of divalent europium, whose gaps start from 4f levels, HSE06 was 1 to 1.5 eV narrower than the measured gap.", "The remaining notes are on the crystal's structure and ground state.", "r²SCAN puts Eu's filled 4f levels too high, which narrows the gap of a compound of divalent Eu or closes it, and its volume can be 5% too small. It also binds trivalent Eu too weakly, by about 0.6 eV for each Eu atom beyond its usual error, in our test against measurement.", "Beside the open 4f shell of trivalent Ce, Eu or Yb, the gap in r²SCAN usually opens at the 4f levels, and was 4 to 8 times too narrow in our tests on five oxides.", "r²SCAN can choose the wrong magnetic order, or give one to a crystal that really has none."], "caution": "Some of these results are doubtful; see the notes after them.", "structure": {"cell": {"a": 6.066, "c": 7.85}, "sites": [["Rb", "1a", 0, 0, 0], ["Rb", "2d", "1/3", "2/3", 0.3043], ["Eu", "1b", 0, 0, 0.5], ["V", "2d", "1/3", "2/3", 0.7479], ["O", "2d", "1/3", "2/3", 0.9579], ["O", "6i", 0.1779, 0.8221, 0.6726]], "relaxed_in": "r²SCAN", "starting_structure": "a calculated one, made by putting other elements into a structure from the Materials Project or the Crystallography Open Database and relaxing it with the learned potential PET-OMat"}, "values": {"refractive_index_at_long_wavelengths": 1.77, "electronic_permittivity": 3.12, "refractive_index_at_589_nm": 1.8, "refractive_index_at_589_nm_by_polarisation": {"across c": 1.79, "along c": 1.82}, "birefringence_at_long_wavelengths": 0.029, "birefringence_at_589_nm": 0.023, "abbe_number": 29, "onset_of_direct_absorption_at_1_per_μm_eV": 3.5, "onset_above_band_gap_eV": 0.05, "onset_of_direct_absorption_at_10_per_μm_eV": 3.64, "direct_absorption_at_589_nm_per_μm": 0, "efficiency_of_an_ideal_solar_cell_0.5_μm_thick_by_direct_absorption_percent": 1.2}, "ground_state": {"method": "r²SCAN", "program": "dft", "energy_above_hull_meV_per_atom": 0, "magnetic_order": "ferromagnetic", "kind_of_order_is_decided_in_this_method": false}, "notes_on_the_results": {"notes": ["Every transition is moved up by 2.71 eV, which makes the least direct gap 3.49 eV, as in HSE06. The band gap in HSE06 is 3.45 eV, and without phonons nothing is absorbed between the two.", "The transition across r²SCAN's least direct gap, at M, is forbidden or nearly so: its Kane energy 2|p|²/m is under 0.01 eV. No transition at that point up to 3.0 eV higher has a mean Kane energy of 1 eV.", "Some polarisation reaches 1 per μm at 3.49 eV, and at 3.85 eV all of them do, a spread of 0.36 eV. By axis, it is first reached at 3.49 eV across c and 3.85 eV along c. In between, the strongest absorption falls back to 0.71 per μm, at 3.74 eV.", "Up to 10 eV, the mean ε₂, smoothed by 0.1 eV, has peaks of 0.82 at 3.9 eV, 0.25 at 5.2 eV, 3.5 at 7.2 eV and 4.8 at 8.4 eV.", "The shift exceeds the gap that it corrects, so the strength of the absorption near the edge is uncertain. Where that absorption is strong, the index is uncertain too, even at long wavelengths. In a magnet one shift for all transitions is crude, and those within an ion's own shell, which colour many such crystals, are missing. r²SCAN misplaces the f levels of Eu, so the transitions from or to them are unreliable.", "The remaining notes are on the crystal's structure and ground state.", "Its Eu has a moment of about 6 μB, which marks it as trivalent, or nearly so. The real trivalent ion has no moment in its ground state, since its orbital moment, which is left out here, cancels its spin. r²SCAN also puts its one empty majority-spin 4f level at or just above the Fermi level, which closes any real gap or makes it far too narrow.", "The magnetic order is undecided, since the lowest states are too close to rank with confidence."]}, "run_times": {"this_property": ["HSE06 single point with band energies (14 atoms, 36 k-points, bands at 3 k-points, spin-polarised): 56 s on 16 vCPUs (Intel Xeon).", "r²SCAN single point with independent-particle optics (14 atoms, 144 k-points, 134 bands, k·p interpolation between the k-points, spin-polarised): 1.8 min on 4 vCPUs (Intel Xeon).", "r²SCAN single point with independent-particle optics (14 atoms, 144 k-points, 1 k-point for the optics, 42 empty bands, spin-polarised): 85 s on 4 vCPUs (Intel Xeon).", "Together these used 28 vCPU-minutes."]}}